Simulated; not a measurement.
{"formula": "CsReO4", "space_group": "Pnma", "property": "band gap", "method": {"name": "HSE06, without phonons or spin–orbit coupling, but for the values that name the coupling", "program": "dft"}, "notes": ["HSE06's band edges were sought on its k-mesh, at points where the ground state's bands lie at or near their edges, and where its own levels pointed to a narrower gap. So a place that symmetry doesn't fix is usually taken from those bands, and is only rough.", "The change that spin–orbit coupling makes to the gap is from HSE06 made self-consistent with it.", "Coordinates of k are in the reciprocal axes of the conventional cell."], "structure": {"cell": {"a": 5.719, "b": 6.04, "c": 14.295}, "sites": [["Cs", "4c", 0.0267, 0.25, 0.1286], ["Re", "4c", 0.4543, 0.25, 0.882], ["O", "4c", 0.1266, 0.25, 0.5187], ["O", "4c", 0.1615, 0.25, 0.9136], ["O", "8d", 0.0134, 0.0163, 0.6836]], "relaxed_in": "r²SCAN", "starting_structure": "a calculated one from the Materials Project"}, "values": {"band_gap_eV": 6.02, "gap_type": "indirect", "valence_top_at": "near k = (0.32, 0, 0)", "conduction_bottom_at": "Γ", "least_direct_gap_eV": 6.06, "least_direct_gap_at": "Γ", "band_gap_with_spin_orbit_eV": 6.01, "gap_type_with_spin_orbit": "indirect, but nearly direct", "least_direct_gap_with_spin_orbit_eV": 6.04}, "ground_state": {"method": "r²SCAN", "program": "dft", "energy_above_hull_meV_per_atom": 0, "band_gap_eV": 4.94, "band_gap_with_spin_orbit_eV": 4.91, "magnetic_order": "none"}, "notes_on_the_results": {"on_the_method": {"known_error": "In our tests on 35 oxides of early transition metals to which it gave over 4 eV, HSE06's gap was always wider than the measured one, mostly an edge of absorption, by 1.0 eV on average."}}, "run_times": {"this_property": ["HSE06 single point with band energies, 2 runs (24 atoms): 16 s (8 k-points, bands at 1 k-point) and 32 s (12 k-points, bands at 9 k-points) on 16 vCPUs (AMD EPYC).", "HSE06+SOC single point with band energies (24 atoms, 8 k-points, bands at 1 k-point): 49 s on 32 vCPUs (AMD EPYC).", "Together these used 39 vCPU-minutes."]}}